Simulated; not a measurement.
{"formula": "SmCoB5O10", "space_group": "P2_1/c", "property": "refractive index and optical absorption", "method": {"name": "r²SCAN+U by independent particles, moved to HSE06's gap, without excitons, local fields, phonons or spin–orbit coupling", "program": "our DFT code", "known_error": "We have no test on magnets or with 4f electrons held in the core, and in our tests on 54 other crystals with direct gaps over 1.2 eV, it missed the refractive index measured below the gap by 3% on average."}, "notes": ["In a magnet one shift for all transitions is crude, and those within an ion's own shell, which colour many such crystals, are missing. The 4f electrons of Sm are held in the core, so every transition from or to them is missing, and the real crystal can absorb light below these onsets.", "The onsets share the error of HSE06's gap. In our tests on 44 magnetic insulators of 3d metals, HSE06 missed the measured gap, mostly an edge of absorption, by 0.7 eV on average, and was usually too wide.", "The remaining notes are on the crystal's structure and ground state.", "Sm is calculated as trivalent, with its 4f electrons held in the core, so their moment and levels are left out. Its PAW file is pslibrary's, regenerated with an added f projector that was set by agreement with VASP.", "Sm's empty 4f level may really lie below the conduction band, and narrow the gap.", "In our tests on oxides, the gap in r²SCAN with a U missed measured ones by 0.5 eV on average, and was about as often too wide as too narrow.", "r²SCAN+U can choose the wrong magnetic order, or give one to a crystal that really has none."], "caution": "The crystal's structure or ground state is in some doubt; see the notes after the results.", "structure": {"cell": {"a": 8.628, "b": 7.606, "c": 12.416, "beta": 130.79}, "sites": [["Sm", "4e", 0.0531, 0.1863, 0.2359], ["Co", "4e", 0.4709, 0.5912, 0.8727], ["B", "4e", 0.0903, 0.6727, 0.6074], ["B", "4e", 0.1545, 0.596, 0.0002], ["B", "4e", 0.2725, 0.0332, 0.0526], ["B", "4e", 0.3489, 0.5788, 0.2622], ["B", "4e", 0.4819, 0.1862, 0.913], ["O", "4e", 0.0273, 0.7243, 0.9857], ["O", "4e", 0.0894, 0.1077, 0.9147], ["O", "4e", 0.1161, 0.5449, 0.8814], ["O", "4e", 0.207, 0.716, 0.2368], ["O", "4e", 0.2273, 0.5232, 0.6442], ["O", "4e", 0.3159, 0.5342, 0.1321], ["O", "4e", 0.3185, 0.085, 0.8081], ["O", "4e", 0.3225, 0.6269, 0.5091], ["O", "4e", 0.428, 0.1526, 0.4288], ["O", "4e", 0.4463, 0.1506, 0.1312]], "relaxed_in": "r²SCAN+U (U = 2.3 eV on Co)", "starting_structure": "a measured one from the Crystallography Open Database"}, "values": {"refractive_index_at_long_wavelengths": 1.76, "electronic_permittivity": 3.09, "refractive_index_at_589_nm": 1.77, "refractive_index_at_589_nm_by_polarisation": {"at 13° from a": 1.75, "along b": 1.78, "at 54° from c": 1.79}, "birefringence_at_long_wavelengths": 0.039, "birefringence_at_589_nm": 0.041, "abbe_number": 69, "onset_of_direct_absorption_at_1_per_μm_eV": 5.85, "onset_above_band_gap_eV": 0.83, "onset_of_direct_absorption_at_10_per_μm_eV": 7.77, "direct_absorption_at_589_nm_per_μm": 0, "efficiency_of_an_ideal_solar_cell_0.5_μm_thick_by_direct_absorption_percent": 0.0}, "ground_state": {"method": "r²SCAN+U", "program": "our DFT code", "energy_above_hull_meV_per_atom": 0, "magnetic_order_without_4f_moments": "ferromagnetic", "kind_of_order_is_decided_in_this_method": false}, "notes_on_the_results": {"notes": ["Every transition is moved up by 1.12 eV, which makes the least direct gap 5.02 eV, as in HSE06. That is also its band gap.", "The transition across r²SCAN+U's least direct gap, at Γ, is weak: its Kane energy 2|p|²/m is 0.02 eV, as a mean over polarisations. That is summed over the 4 transitions within about 0.03 eV of the lowest. The first transition at that point whose mean Kane energy is 1 eV or more lies 2.90 eV higher.", "Direct absorption that is under 1 per μm, but can still matter in a thick piece, begins at the least direct gap of 5.02 eV.", "Some polarisation reaches 1 per μm at 5.05 eV, and each has done so by 5.83 eV. But they don't all reach it at once until 6.00 eV.", "Up to 12 eV, the mean ε₂, smoothed by 0.1 eV, has a peak of 3.7 at 10.6 eV.", "The remaining notes are on the crystal's structure and ground state.", "The magnetic order is undecided, since the lowest states are too close to rank with confidence."]}, "run_times": {"this_property": ["Our DFT code, HSE06 single point with band energies (68 atoms, 12 k-points, bands at 6 k-points, spin-polarised): 19 min on 32 vCPUs (AMD EPYC).", "Our DFT code, r²SCAN+U single point with independent-particle optics (68 atoms, 75 k-points, 408 bands, k·p interpolation between the k-points, spin-polarised): 4.5 min on 16 vCPUs (AMD EPYC).", "Our DFT code, r²SCAN+U single point with independent-particle optics (68 atoms, 75 k-points, 1 k-point for the optics, 140 empty bands, spin-polarised): 5.1 min on 16 vCPUs (AMD EPYC).", "Together these used 13 vCPU-hours."]}}